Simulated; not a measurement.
{"formula": "Bi3Sb", "space_group": "Pmm2", "property": "orbital make-up of the electronic states", "method": {"name": "r²SCAN+rVV10, with Löwdin's projections of the states", "program": "our DFT code", "known_error": "In our tests on 61 crystals, our DFT code and VASP agreed within 0.05 eV on a centre and 1 point on a share nine times in ten, but another choice of orbitals often changes a share by 10 to 60% of itself, and typically moves a centre by 0.1 eV, or by 0.3 for an early metal's d and 0.7 for a metal's p."}, "notes": ["Our DFT code projects the states on free atoms' orbitals, made orthogonal by Löwdin's method, and our own script averages over energy, so counts and shares are approximate.", "A shell's centre is the mean energy of the middle 80% of its filled states, over all its element's atoms, and its marks are the means around their 10% and 90% points. Its count includes its share of the bonds, so a formally empty shell has one too.", "Energies are from the Fermi level, and states are counted down to −17 eV. A shell may have gaps between its marks, so its centre is a mean and needn't be a level. Weight in a distant band can pull a mark far out, and the centre too.", "Densities of states are of both spins, and are converged to about 5%, except beside narrow peaks and in dips. Those at the Fermi level are averaged over about 0.1 eV, so beside a steep edge they take in its tail.", "The rest of the states lies in shells that aren't named, such as most elements' outer s, or in no orbital, as between the atoms.", "These states are calculated without spin–orbit coupling, which would split Bi 6p and Sb 5p."], "values": {"filled_shells": {"Bi 6s": {"electrons_per_atom": 1.9, "centre_eV": -10.94, "lower_mark_eV": -12.7, "upper_mark_eV": -6.2}, "Bi 6p": {"electrons_per_atom": 3.1, "centre_eV": -2.78, "lower_mark_eV": -7.4, "upper_mark_eV": -1.0}, "Sb 5s": {"electrons_per_atom": 1.8, "centre_eV": -9.04, "lower_mark_eV": -11.8, "upper_mark_eV": -5.0}, "Sb 5p": {"electrons_per_atom": 3.3, "centre_eV": -2.61, "lower_mark_eV": -6.8, "upper_mark_eV": -0.9}}, "states_at_the_fermi_level_per_eV_per_atom": 0.075, "mean_states_per_eV_per_atom_in_ranges_from_the_fermi_level": {"−1.5 to 0 eV": 0.49, "−0.3 to 0 eV": 0.14, "0 to 0.3 eV": 0.05, "0 to 1.5 eV": 0.46}, "shares_at_the_fermi_level_percent": {"Bi 6p": 61, "Sb 5p": 24, "Bi 6s": 10, "Sb 5s": 3, "the rest": 2}, "states_at_the_fermi_level_per_eV_per_atom_of_its_element": {"Bi 6s": 0.01, "Bi 6p": 0.061, "Sb 5s": 0.008, "Sb 5p": 0.072}}, "structure": {"cell": {"a": 4.44, "b": 6.392, "c": 4.836}, "sites": [["Bi", "1a", 0, 0, 0], ["Bi", "1b", 0, 0.5, 0.0867], ["Bi", "1c", 0.5, 0, 0.5739], ["Sb", "1d", 0.5, 0.5, 0.4958]], "relaxed_in": "r²SCAN+rVV10", "starting_structure": "a calculated one from the Alexandria database"}, "ground_state": {"method": "r²SCAN+rVV10", "program": "our DFT code", "energy_above_hull_meV_per_atom": 13, "magnetic_order": "none"}, "notes_on_the_results": {"notes": ["Within 1.5 eV of the Fermi level the density of states, per eV and atom and averaged over about 0.1 eV, is highest (0.79) at the lower end of that range. Within 1.5 eV of the Fermi level it is lowest (0.034) at +0.05 eV."]}, "run_times": {"this_property": ["Our DFT code, r²SCAN+rVV10 single point with density of states (4 atoms, 384 k-points, 2,310-point k-mesh for the density of states): 16 s on 16 vCPUs (AMD EPYC)."]}}